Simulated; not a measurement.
{"formula": "Ag2InBi2", "space_group": "P2_1/m", "property": "electric field gradients and quadrupole couplings", "method": {"name": "r²SCAN+rVV10", "program": "dft", "known_error": "In our tests on 74 crystals, 83 quadrupole couplings of various elements lay typically 10% from the measured ones, and within 25% four times in five, though small ones can be far off."}, "notes": ["The gradients are for atoms at rest. Vzz is the tensor's principal value of largest size. A coupling is the size of eQVzz/h, for the isotope's tabulated quadrupole moment Q (Stone, IAEA, INDC(NDS)-0833, 2021, and for Bi arXiv:2503.19488). A site's number counts its element's sites in the structure's order. The gradients are calculated with harder PAW data than usual, which can change the gradients at elements other than Bi by about a tenth.", "Spin–orbit coupling is left out, which can move the gradients at and beside In and Bi. In our tests it moved some heavy elements' by next to nothing, and Bi's in Bi₂Se₃ by over half."], "caution": "Some of these results are doubtful; see the notes after them.", "values": {"sites": {"Ag1": {"Vzz_1e21_V_per_m2": -2.4, "asymmetry": 0.64}, "Ag2": {"Vzz_1e21_V_per_m2": 4.22, "asymmetry": 0.92}, "In": {"Vzz_1e21_V_per_m2": 13.3, "asymmetry": 0.0, "isotope": "115In", "quadrupole_coupling_size_MHz": 248, "highest_NQR_line_MHz": 41.4}, "Bi1": {"Vzz_1e21_V_per_m2": -20.4, "asymmetry": 0.53, "Vzz_axis": "at 81° to its shortest bond (to Ag)", "isotope": "209Bi", "quadrupole_coupling_size_MHz": 208, "highest_NQR_line_MHz": 33.9}, "Bi2": {"Vzz_1e21_V_per_m2": -15.2, "asymmetry": 0.93, "Vzz_axis": "towards a neighbouring Ag", "isotope": "209Bi", "quadrupole_coupling_size_MHz": 156, "highest_NQR_line_MHz": 24.0}}}, "structure": {"cell": {"a": 6.383, "b": 4.591, "c": 9.039, "beta": 109.75}, "sites": [["Ag", "2e", 0.0686, 0.25, 0.1068], ["Ag", "2e", 0.0807, 0.25, 0.4378], ["In", "2e", 0.0698, 0.25, 0.7576], ["Bi", "2e", 0.519, 0.25, 0.3702], ["Bi", "2e", 0.598, 0.25, 0.8979]], "relaxed_in": "r²SCAN+rVV10", "starting_structure": "a calculated one from the Alexandria database"}, "ground_state": {"method": "r²SCAN+rVV10", "program": "dft", "energy_above_hull_meV_per_atom": 105, "magnetic_order": "none"}, "notes_on_the_results": {"notes": ["By Löwdin's projections, Bi1's p orbital along the axis of Vzz holds 1.12 electrons, and the two across it 1.03 each on average; Bi2's p orbital along the axis of Vzz holds 1.14 electrons, and the two across it 1.05 each on average. These counts move charge from anions to cations, so they compare only between sites with like neighbours, and to about 0.03 electron. In our tests an imbalance of under 0.2 electron followed the gradient poorly.", "At Ag1, Ag2 and In, a coarser mesh of k-points may change the gradient by up to a quarter, or by 0.04 × 10²¹ V/m² where it is small.", "Where the asymmetry is near 1, Vzz's sign and axis say little.", "The remaining notes are on the crystal's structure and ground state.", "The crystal's relaxation began in space group P-1 with 10 atoms in the primitive cell, and ended within 0.03 Å of the higher symmetry of space group P2_1/m."]}, "run_times": {"this_property": ["r²SCAN+rVV10 single point with electric field gradients (10 atoms, 1,584 k-points, 800 eV cutoff): 3.7 min on 32 vCPUs (Intel Xeon).", "r²SCAN+rVV10 single point with electric field gradients (10 atoms, 756 k-points, 800 eV cutoff): 90 s on 16 vCPUs (AMD EPYC).", "r²SCAN+rVV10 single point (10 atoms, 360 k-points): 66 s on 16 vCPUs (Intel Xeon).", "Together these used 2.7 vCPU-hours."]}}